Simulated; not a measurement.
{"formula": "LaPd5Sn", "space_group": "P4/mmm", "property": "plasma frequency and Fermi velocity", "method": {"name": "r²SCAN", "program": "The DFT code and BoltzTraP2 26.3.1", "known_error": "In our tests on 28 metals, its plasma frequencies missed the measured ones by 13% in the median and were mostly too high, most of all in the magnets Fe and FeSn, at 1.7 and 2.6 times the measured."}, "notes": ["BoltzTraP2 interpolated the bands from 147 irreducible k-points. The sums over the Fermi surface are at 300 K, without spin–orbit coupling. The plasma frequency is Drude's, unscreened. All electrons are taken to have one mean free path λ, which isn't calculated. Correlations that make electrons heavier are left out."], "caution": "The crystal's structure or ground state is in some doubt; see the notes after the results.", "values": {"plasma_frequency_eV": 3.95, "rms_fermi_velocity_1e5_m_per_s": 8.5, "resistivity_times_mean_free_path_1e-16_ohm_m2": 27.5, "lowest_plasma_frequency_eV": 3.57, "highest_plasma_frequency_eV": 4.12, "resistivity_times_mean_free_path_along_best_axis_1e-16_ohm_m2": 25.1, "resistivity_times_mean_free_path_along_worst_axis_1e-16_ohm_m2": 33.8}, "structure": {"cell": {"a": 4.197, "c": 7.486}, "sites": [["La", "1a", 0, 0, 0], ["Pd", "1c", 0.5, 0.5, 0], ["Pd", "4i", 0, 0.5, 0.2823], ["Sn", "1d", 0.5, 0.5, 0.5]], "relaxed_in": "r²SCAN", "starting_structure": "a calculated one from the Alexandria database"}, "ground_state": {"method": "r²SCAN", "program": "dft", "energy_above_hull_meV_per_atom": 64, "magnetic_order": "none"}, "notes_on_the_results": {"notes": ["The plasma frequency is 4.12 eV in the ab plane and 3.57 along c, with a root mean square of 3.95. On their own k-mesh, these sums have 0.16 states per eV and atom at the Fermi level.", "The resistivity times λ is 25.1 × 10⁻¹⁶ Ω m² in the ab plane and 33.8 along c, with a harmonic mean of 27.5.", "The remaining notes are on the crystal's structure and ground state.", "Another structure of this formula, one built by analogy with a form of LaNi₅Sn, in space group P6_3/mmc, lies 11 meV per atom below the crystal."]}, "run_times": {"this_property": ["r²SCAN single point with band energies, 2 runs (7 atoms, 384 k-points): 21 s (bands at 72 k-points) and 24 s (bands at 147 k-points) on 4 vCPUs (Intel Xeon).", "r²SCAN single point with band energies (7 atoms, 384 k-points, bands at 320 k-points): 7 s on 16 vCPUs (AMD EPYC).", "BoltzTraP2, band interpolation and Boltzmann transport, 2 runs (7 atoms, 3 bands): 9 s (72 irreducible k-points) and 9 s (147 irreducible k-points) on 4 vCPUs (AMD EPYC).", "Together these used 6.1 vCPU-minutes."]}}